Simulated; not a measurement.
{"formula": "RbMo3S3", "space_group": "P6_3/m", "property": "relaxed structure and formation energy", "method": {"name": "r²SCAN", "program": "dft", "known_error": "On compounds other than oxides and halides in our tests, it missed measured formation enthalpies by 0.06 eV per atom and volumes by 1.6% on average."}, "notes": ["A learned potential took the relaxation's first steps, and DFT finished it. No distortion of lower symmetry was looked for, except any that an order of spins or orbitals brings, so the crystal may be unstable against one.", "The hull is built from a list of measured and predicted phases of these elements, in the same method. Most of those were relaxed by a learned potential and then loosely by DFT, which in a few left the potential's cell as it was.", "In our tests the cohesive energies of 22 transition metals missed by 0.4 eV per atom on average, and a compound carries its elements' errors in proportion.", "The formation energy is relative to bcc Rb, bcc Mo and orthorhombic S₈.", "Our list of phases has no other structure of this formula, so none was compared."], "caution": "Some of these results are doubtful; see the notes after them.", "structure": {"cell": {"a": 9.099, "c": 4.423}, "sites": [["Rb", "2c", "1/3", "2/3", 0.25], ["Mo", "6h", 0.0285, 0.1796, 0.25], ["S", "6h", 0.341, 0.2851, 0.25]], "relaxed_in": "r²SCAN", "before_relaxation": {"source": "a calculated one from the Materials Project", "space_group": "P6_3/m", "cell": {"a": 9.091, "c": 4.427}, "sites": [["Rb", "2c", "1/3", "2/3", 0.25], ["Mo", "6h", 0.027, 0.1795, 0.25], ["S", "6h", 0.3402, 0.2869, 0.25]]}}, "values": {"formation_energy_eV_per_atom": -0.957, "energy_above_hull_meV_per_atom": 0, "cohesive_energy_eV_per_atom": 4.74, "band_gap_eV": 0.0, "states_at_fermi_level_per_eV_per_atom": 0.007, "unenhanced_sommerfeld_coefficient_mJ_per_K2_per_mol_of_atoms": 0.016, "density_g_per_cm3": 4.92, "volume_Å3_per_atom": 22.65, "magnetic_order": "none", "dimensions_of_bonding": 3, "is_polar": false, "nearest_neighbours_Å": {"Mo–S": 2.49, "Rb–S": 3.51}, "neighbours": {"Rb": "9 S (3 at 3.51 and 6 at 3.54 Å)", "Mo": "4 S (1 at 2.49, 1 at 2.51 and 2 at 2.60 Å) and 6 Mo (2 at 2.64 and 4 at 2.68 Å)", "S": "4 Mo (1 at 2.49, 1 at 2.51 and 2 at 2.60 Å) and 3 Rb (1 at 3.51 and 2 at 3.54 Å)"}, "shortest_distances_of_other_pairs_Å": {"Rb–Mo": 3.88}, "lowest_mixture_of_other_formulas": [{"formula": "Rb5Mo18S19", "space_group": "R-3", "share_of_atoms": 0.857, "formation_energy_eV_per_atom": -0.935, "structure_is_from": "the Materials Project"}, {"formula": "Rb3MoS3", "space_group": "C2/m", "share_of_atoms": 0.095, "formation_energy_eV_per_atom": -1.174, "structure_is_by_analogy": true}, {"formula": "Mo", "share_of_atoms": 0.048}], "energy_above_that_mixture_meV_per_atom": -44}, "notes_on_the_results": {"notes": ["The states at the Fermi level are averaged over about 0.1 eV. The mesh of k-points doesn't resolve so few, so they and the Sommerfeld coefficient are only rough.", "The relaxed crystal is itself among the listed phases, one from the Materials Project, and the Materials Project or the COD lists a sample in its space group.", "No moments survive from a start with parallel spins.", "Any gap is under 0.05 eV, as the valence and conduction bands touch or nearly do.", "Its bands, in r²SCAN, touch or overlap only slightly, and that functional can close a real gap."]}, "run_times": {"relaxation_and_ground_state": ["r²SCAN single point, 2 runs (14 atoms): 15 s (144 k-points) and 35 s (45 k-points, spin-polarised) on 4 vCPUs (AMD EPYC).", "r²SCAN relaxation (14 atoms, 45 k-points, 6 steps): 38 s on 4 vCPUs (AMD EPYC).", "r²SCAN single point with band energies, 2 runs (14 atoms, 112 k-points): 6 s (bands at 58 k-points) and 17 s (bands at 287 k-points) on 16 vCPUs (AMD EPYC).", "r²SCAN single point with band energies (14 atoms, 112 k-points, bands at 16 k-points): 17 s on 4 vCPUs (AMD EPYC).", "Together these used 13 vCPU-minutes."]}}